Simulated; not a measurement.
{"formula": "Al2SiO5", "space_group": "Pm", "property": "refractive index and optical absorption", "method": {"name": "r²SCAN by independent particles, moved to HSE06's gap, without excitons, local fields, phonons or spin–orbit coupling", "program": "dft", "known_error": "In our tests on 54 crystals with direct gaps over 1.2 eV, it missed the refractive index measured below the gap by 3% on average, while Abbe numbers were about a quarter too high, and absorption near the edge was often only half the measured."}, "notes": ["The onsets share the error of HSE06's gap. In our tests on 19 crystals other than halides to which it gave over 6 eV, HSE06 missed the measured gap, mostly an edge of absorption, by 0.65 eV on average, and was usually too narrow.", "The remaining notes are on the crystal's structure and ground state.", "The gap in r²SCAN is typically 20 to 30% too narrow, by our tests."], "caution": "The crystal's structure or ground state is in some doubt; see the notes after the results.", "structure": {"cell": {"a": 11.058, "b": 5.648, "c": 11.067, "beta": 92.8}, "sites": [["Al", "1a", 0, 0, 0], ["Al", "1a", 0.0051, 0, 0.4866], ["Al", "1a", 0.1774, 0, 0.3045], ["Al", "1a", 0.4906, 0, 0.9949], ["Al", "1a", 0.8206, 0, 0.8177], ["Al", "1b", 0.1989, 0.5, 0.793], ["Al", "1b", 0.5192, 0.5, 0.6207], ["Al", "1b", 0.677, 0.5, 0.3057], ["Al", "2c", 0.2494, 0.2522, 0.0542], ["Al", "2c", 0.2638, 0.2496, 0.5487], ["Al", "2c", 0.749, 0.2432, 0.0605], ["Al", "2c", 0.7689, 0.2519, 0.5613], ["Si", "1a", 0.3092, 0, 0.8061], ["Si", "1a", 0.5237, 0, 0.5016], ["Si", "1a", 0.7005, 0, 0.3151], ["Si", "1b", 0.009, 0.5, 0.1158], ["Si", "1b", 0.0154, 0.5, 0.608], ["Si", "1b", 0.2011, 0.5, 0.2987], ["Si", "1b", 0.4985, 0.5, 0.1124], ["Si", "1b", 0.7054, 0.5, 0.8084], ["O", "1a", 0.0267, 0, 0.3341], ["O", "1a", 0.1583, 0, 0.5456], ["O", "1a", 0.2398, 0, 0.1608], ["O", "1a", 0.244, 0, 0.9386], ["O", "1a", 0.3816, 0, 0.5331], ["O", "1a", 0.451, 0, 0.8413], ["O", "1a", 0.5598, 0, 0.3586], ["O", "1a", 0.6385, 0, 0.047], ["O", "1a", 0.774, 0, 0.6659], ["O", "1a", 0.7768, 0, 0.4455], ["O", "1a", 0.8579, 0, 0.0645], ["O", "1a", 0.9723, 0, 0.8484], ["O", "1b", 0.0456, 0.5, 0.7503], ["O", "1b", 0.0559, 0.5, 0.2591], ["O", "1b", 0.1497, 0.5, 0.5503], ["O", "1b", 0.2426, 0.5, 0.9449], ["O", "1b", 0.2614, 0.5, 0.1676], ["O", "1b", 0.3715, 0.5, 0.5597], ["O", "1b", 0.5242, 0.5, 0.2565], ["O", "1b", 0.5631, 0.5, 0.7737], ["O", "1b", 0.636, 0.5, 0.0555], ["O", "1b", 0.7433, 0.5, 0.4515], ["O", "1b", 0.7708, 0.5, 0.6762], ["O", "1b", 0.8628, 0.5, 0.0874], ["O", "2c", 0.0703, 0.2656, 0.056], ["O", "2c", 0.2437, 0.2642, 0.3722], ["O", "2c", 0.2674, 0.2377, 0.7291], ["O", "2c", 0.4266, 0.2613, 0.0599], ["O", "2c", 0.5872, 0.2377, 0.5604], ["O", "2c", 0.7315, 0.2353, 0.2391], ["O", "2c", 0.7533, 0.2647, 0.8839], ["O", "2c", 0.942, 0.265, 0.5545]], "relaxed_in": "r²SCAN", "starting_structure": "a calculated one from the Alexandria database"}, "values": {"refractive_index_at_long_wavelengths": 1.61, "electronic_permittivity": 2.58, "refractive_index_at_589_nm": 1.62, "birefringence_at_long_wavelengths": 0.004, "birefringence_at_589_nm": 0.004, "abbe_number": 83, "onset_of_direct_absorption_at_1_per_μm_eV": 7.09, "onset_above_band_gap_eV": 0.92, "onset_of_direct_absorption_at_10_per_μm_eV": 8.45, "direct_absorption_at_589_nm_per_μm": 0, "efficiency_of_an_ideal_solar_cell_0.5_μm_thick_by_direct_absorption_percent": 0.0}, "measured": ["Measured on Al2SiO5 (sillimanite, Pnma): refractive index 1.65 (average index).", "Measured on Al2SiO5 (phase not stated): refractive index 1.66 (at 589 nm, orthorhombic).", "Measured on Al2SiO5 (sillimanite): refractive index 1.66 (at 589 nm, mean index).", "Measured on Al2SiO5 (sillimanite, Pnma): size of the birefringence 0.02 (single crystal, at 589 nm).", "Measured on Al2SiO5 (sillimanite, Pnma): size of the birefringence 0.021 (single crystal, visible).", "Measured on Al2SiO5 (sillimanite, Pnma): size of the birefringence 0.021 (single crystal, at 589 nm)."], "ground_state": {"method": "r²SCAN", "program": "dft", "energy_above_hull_meV_per_atom": 57, "magnetic_order": "none"}, "notes_on_the_results": {"notes": ["Every transition is moved up by 1.09 eV, which makes the least direct gap 6.17 eV, as in HSE06. That is also its band gap.", "The transition across r²SCAN's least direct gap, at Γ, is weak: its Kane energy 2|p|²/m is 0.16 eV, as a mean over polarisations. The first transition at that point whose mean Kane energy is 1 eV or more lies 1.34 eV higher.", "Direct absorption that is under 1 per μm, but can still matter in a thick piece, begins at the least direct gap of 6.17 eV.", "Some polarisation reaches 1 per μm at 6.74 eV, and at 7.32 eV all of them do, a spread of 0.58 eV. The first polarisation lies nearly perpendicular to the ab plane and the last along a, 85° apart.", "The remaining notes are on the crystal's structure and ground state.", "The crystal lies 57 meV per atom above another structure of this formula, a measured one (COD 9001836) in space group P-1."]}, "run_times": {"this_property": ["HSE06 single point with band energies (64 atoms, 8 k-points, bands at 4 k-points): 49 s on 32 vCPUs (AMD EPYC).", "r²SCAN single point with independent-particle optics (64 atoms, 24 k-points, 12-point k-mesh for the optics, 322 bands, k·p interpolation between the k-points): 74 s on 16 vCPUs (AMD EPYC).", "r²SCAN single point with independent-particle optics (64 atoms, 24 k-points, 1 k-point for the optics, 107 empty bands): 43 s on 16 vCPUs (AMD EPYC).", "Together these used 57 vCPU-minutes."]}}